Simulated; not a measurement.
{"formula": "Nb3AlC2", "space_group": "P6_3/mmc", "property": "plasma frequency and Fermi velocity", "method": {"name": "r²SCAN", "program": "The DFT code and BoltzTraP2 26.3.1", "known_error": "In our tests on 28 metals, its plasma frequencies missed the measured ones by 13% in the median and were mostly too high, most of all in the magnets Fe and FeSn, at 1.7 and 2.6 times the measured."}, "notes": ["BoltzTraP2 interpolated the bands from 676 irreducible k-points. The sums over the Fermi surface are at 300 K, without spin–orbit coupling. The plasma frequency is Drude's, unscreened. All electrons are taken to have one mean free path λ, which isn't calculated. Correlations that make electrons heavier are left out."], "structure": {"cell": {"a": 3.113, "c": 19.222}, "sites": [["Nb", "2a", 0, 0, 0], ["Nb", "4f", "1/3", "2/3", 0.1335], ["Al", "2b", 0, 0, 0.25], ["C", "4f", "1/3", "2/3", 0.5688]], "relaxed_in": "r²SCAN", "starting_structure": "a calculated one from the Materials Project"}, "values": {"plasma_frequency_eV": 2.4, "rms_fermi_velocity_1e5_m_per_s": 3.44, "resistivity_times_mean_free_path_1e-16_ohm_m2": 32.2, "lowest_plasma_frequency_eV": 1.87, "highest_plasma_frequency_eV": 2.62, "resistivity_times_mean_free_path_along_best_axis_1e-16_ohm_m2": 26.7, "resistivity_times_mean_free_path_along_worst_axis_1e-16_ohm_m2": 54.7}, "ground_state": {"method": "r²SCAN", "program": "dft", "energy_above_hull_meV_per_atom": 0, "magnetic_order": "none"}, "notes_on_the_results": {"notes": ["The plasma frequency is 2.62 eV in the ab plane and 1.87 along c, with a root mean square of 2.40.", "The resistivity times λ is 26.7 × 10⁻¹⁶ Ω m² in the ab plane and 54.7 along c, with a harmonic mean of 32.2."]}, "run_times": {"this_property": ["r²SCAN single point with band energies (12 atoms, 338 k-points, bands at 54 k-points): 18 s on 4 vCPUs (Intel Xeon).", "r²SCAN single point with band energies, 6 runs (12 atoms, 338 k-points): from 5 s (bands at 255 k-points) to 12 s (bands at 676 k-points) on 16 vCPUs (AMD EPYC), summing to 59 s.", "BoltzTraP2, band interpolation and Boltzmann transport, 4 runs (12 atoms, 6 bands): from 3 s (144 irreducible k-points) to 6 s (676 irreducible k-points) on 4 vCPUs (Intel Xeon), summing to 16 s.", "Together these used 18 vCPU-minutes."]}}